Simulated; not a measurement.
{"formula": "Rb5OBrCl2", "space_group": "Immm", "property": "relaxed structure and formation energy", "method": {"name": "r²SCAN+rVV10", "program": "dft"}, "notes": ["A learned potential took the relaxation's first steps, and DFT finished it. No distortion of lower symmetry was looked for, except any that an order of spins or orbitals brings, so the crystal may be unstable against one.", "The hull is built from a list of measured and predicted phases of these elements, in the same method. Most of those were relaxed by a learned potential and then loosely by DFT, which in a few left the potential's cell as it was.", "A label such as Rb1 counts that element's sites, in the structure's order.", "The formation energy is relative to bcc Rb, O₂ molecules, solid Br₂ and Cl₂ molecules.", "Our list of phases has no other structure of this formula, so none was compared."], "caution": "Some of these results are doubtful; see the notes after them.", "structure": {"cell": {"a": 5.249, "b": 7.498, "c": 15.748}, "sites": [["Rb", "2a", 0, 0, 0], ["Rb", "8l", 0, 0.2571, 0.375], ["O", "2b", 0, 0.5, 0.5], ["Br", "2d", 0.5, 0, 0.5], ["Cl", "4i", 0, 0, 0.2054]], "relaxed_in": "r²SCAN+rVV10", "before_relaxation": {"source": "a calculated one from the Alexandria database", "space_group": "Immm", "cell": {"a": 5.387, "b": 7.858, "c": 15.953}, "sites": [["Rb", "2a", 0, 0, 0], ["Rb", "8l", 0, 0.2623, 0.3744], ["O", "2b", 0, 0.5, 0.5], ["Br", "2d", 0.5, 0, 0.5], ["Cl", "4i", 0, 0, 0.2077]]}}, "values": {"formation_energy_eV_per_atom": -1.811, "energy_above_hull_meV_per_atom": 32, "cohesive_energy_eV_per_atom": 3.05, "band_gap_eV": 1.0, "gap_is_direct": true, "least_direct_gap_eV": 1.0, "density_g_per_cm3": 3.18, "volume_Å3_per_atom": 34.43, "magnetic_order": "none", "dimensions_of_bonding": 3, "is_polar": false, "nearest_neighbours_Å": {"Rb–O": 2.62, "Rb–Cl": 3.23, "Rb–Br": 3.75}, "neighbours": {"Rb1": "2 O at 2.62 Å (180° apart), 2 Cl at 3.23 Å, 2 Br at 3.75 Å and 8 Rb at 3.75 Å [RbO₂Cl₂Br₂ octahedron, uneven bonds]", "Rb2": "1 O at 2.68 Å, 3 Cl (1 at 3.29 and 2 at 3.44 Å), 5 Rb at 3.64 to 3.94 Å and 2 Br at 3.81 Å [RbOCl₃Br₂ octahedron, uneven bonds, angles 85 to 100°]", "O": "6 Rb (2 at 2.62 and 4 at 2.68 Å)", "Br": "10 Rb (2 at 3.75 and 8 at 3.81 Å)", "Cl": "7 Rb (1 at 3.23, 2 at 3.29 and 4 at 3.44 Å)"}, "lowest_mixture_of_other_formulas": [{"formula": "Rb6OCl4", "space_group": "R-3c", "share_of_atoms": 0.509, "formation_energy_eV_per_atom": -1.976, "structure_is_from": "the Materials Project"}, {"formula": "Rb6OBr4", "space_group": "R-3c", "share_of_atoms": 0.306, "formation_energy_eV_per_atom": -1.77, "structure_is_from": "the Materials Project"}, {"formula": "Rb3OCl", "space_group": "Pnma", "share_of_atoms": 0.185, "formation_energy_eV_per_atom": -1.596, "structure_is_from": "the Materials Project"}], "energy_above_that_mixture_meV_per_atom": 32}, "notes_on_the_results": {"notes": ["No moments survive from a start with parallel spins.", "The band gap is direct, at Γ.", "At its size, the gap in r²SCAN+rVV10 is typically 20 to 40% too narrow, by our tests, and can be under half the real one."], "on_the_method": {"known_error": "On compounds with a large volume per atom in our tests, it missed measured formation enthalpies by 0.06 eV per atom and volumes by 1.7% on average. Its competing phases and elements may have used any of our builds. Put on one zero, their energies agreed within 0.13 meV per atom in nine of ten, but about one magnetic run in fifty ended in another state."}}, "run_times": {"relaxation_and_ground_state": ["The learned potential PET-MAD, first guess at the structure, which DFT may not use (9 atoms): 13 s on 4 vCPUs (AMD EPYC).", "r²SCAN+rVV10 single point, 2 runs (9 atoms): 15 s (24 k-points, spin-polarised) and 29 s (135 k-points) on 4 vCPUs (Intel Xeon).", "r²SCAN+rVV10 relaxation (9 atoms, 64 k-points, 6 steps): 9 s on 16 vCPUs (Intel Xeon).", "r²SCAN+rVV10 single point with band energies (9 atoms, 72 k-points, bands at 91 k-points): 15 s on 16 vCPUs (Intel Xeon).", "r²SCAN+rVV10 single point with band energies (9 atoms, 72 k-points, bands at 4 k-points): 15 s on 4 vCPUs (Intel Xeon).", "Together these used 11 vCPU-minutes."]}}